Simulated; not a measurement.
{"formula": "C17H13F4NOS", "space_group": "P-1", "property": "effective masses", "method": {"name": "r²SCAN+rVV10 without spin–orbit coupling or phonons, as the bare bands' conductivity masses, averaged over each edge's carriers at 300 K", "program": "The DFT code and BoltzTraP2 26.3.1"}, "notes": ["A carrier's mass is the harmonic mean over directions.", "The distance to the next band is the least at one k-point, among the states within 0.1 eV of the edge.", "A density-of-states mass gives the effective density of states at 300 K, and can lie under the conductivity mass where a band isn't parabolic.", "Values are capped at 50 mₑ. A heavier mass is only rough, and the interpolation's noise can make it far too light.", "Coordinates of k are in the reciprocal axes of the conventional cell.", "The remaining notes are on the crystal's structure and ground state.", "In a crystal of molecules, the gap in r²SCAN+rVV10 was typically 35 to 45% narrower than by G₀W₀ in our tests."], "caution": "Some of these results are doubtful; see the notes after them.", "values": {"electron_mass_mₑ": 11, "electron_masses_by_direction_mₑ": {"at 11° from [1−10]": 7.1, "at 15° from [110]": 9.5, "at 2° from the normal to the ab plane": "over 50"}, "electron_density_of_states_mass_mₑ": 7.0, "effective_density_of_conduction_states_at_300_K_per_cm3": 4.7e+20, "conduction_bottom_at": "zone-boundary point k = (0.5, 0, 0.5)", "distance_to_the_next_conduction_band_eV": 0.01, "hole_mass_mₑ": 6.0, "hole_masses_by_direction_mₑ": {"at 15° from a": 2.4, "at 7° from c": 14, "at 4° from the normal to the ac plane": "over 50"}, "hole_density_of_states_mass_mₑ": 6.6, "effective_density_of_valence_states_at_300_K_per_cm3": 4.2e+20, "valence_top_at": "zone-boundary point k = (0, 0.5, 0.5)", "distance_to_the_next_valence_band_eV": 0.06}, "structure": {"cell": {"a": 6.134, "b": 9.685, "c": 12.724, "alpha": 82.56, "beta": 80.97, "gamma": 72.19}, "sites": [["C", "2i", 0.0278, 0.0827, 0.313], ["C", "2i", 0.0354, 0.8777, 0.2186], ["C", "2i", 0.0663, 0.0283, 0.7017], ["C", "2i", 0.0824, 0.8125, 0.6039], ["C", "2i", 0.2067, 0.7809, 0.9893], ["C", "2i", 0.196, 0.4271, 0.1003], ["C", "2i", 0.2102, 0.4804, 0.1943], ["C", "2i", 0.2267, 0.0937, 0.2473], ["C", "2i", 0.236, 0.889, 0.1537], ["C", "2i", 0.2504, 0.3295, 0.5707], ["C", "2i", 0.3287, 0.9978, 0.1701], ["C", "2i", 0.3747, 0.6311, 0.823], ["C", "2i", 0.3771, 0.1964, 0.6365], ["C", "2i", 0.3898, 0.6858, 0.9161], ["C", "2i", 0.3984, 0.3451, 0.0457], ["C", "2i", 0.4229, 0.4529, 0.2317], ["C", "2i", 0.432, 0.278, 0.9448], ["H", "2i", -0.0001, 0.2739, 0.3879], ["H", "2i", 0.0382, 0.2052, 0.796], ["H", "2i", 0.0669, 0.8671, 0.5232], ["H", "2i", 0.0308, 0.4488, 0.0716], ["H", "2i", 0.0681, 0.7331, 0.024], ["H", "2i", 0.0543, 0.5438, 0.2386], ["H", "2i", 0.1287, 0.8876, 0.9486], ["H", "2i", 0.2105, 0.6524, 0.7931], ["H", "2i", 0.2664, 0.7628, 0.6098], ["H", "2i", 0.3046, 0.1771, 0.2564], ["H", "2i", 0.3447, 0.2172, 0.7208], ["H", "2i", 0.4305, 0.4972, 0.3045], ["H", "2i", 0.4382, 0.8219, 0.3886], ["O", "2i", 0.2883, 0.2872, 0.8849], ["N", "2i", 0.3371, 0.7964, 0.0719], ["S", "2i", 0.3178, 0.0326, 0.6139], ["F", "2i", 0.0195, 0.3557, 0.5875], ["F", "2i", 0.2952, 0.4494, 0.5946], ["F", "2i", 0.3139, 0.3199, 0.4652], ["F", "2i", 0.478, 0.9887, 0.8909]], "relaxed_in": "r²SCAN+rVV10", "starting_structure": "a measured one from the Crystallography Open Database"}, "ground_state": {"method": "r²SCAN+rVV10", "program": "dft", "energy_above_hull_meV_per_atom": 238, "magnetic_order": "none"}, "notes_on_the_results": {"notes": ["Electrons, whose edge lies at the zone-boundary point k = (0.5, 0, 0.5): 7.08 mₑ at 11° from [1−10], 9.51 at 15° from [110] and 57 at 2° from the normal to the ab plane, with a harmonic mean of 11.4. Their density-of-states mass, with all bands and valleys, is 7.01 mₑ. At the edge's own wavevector, the next band lies 0.22 eV higher. Among the states within 0.1 eV of the edge, that vertical distance falls to about 0.01 eV.", "Holes, whose edge lies at the zone-boundary point k = (0, 0.5, 0.5): 2.37 mₑ at 15° from a, 13.5 at 7° from c and 190 at 4° from the normal to the ac plane, with a harmonic mean of 5.99. Their density-of-states mass, with all bands and valleys, is 6.56 mₑ. At the edge's own wavevector, the next band lies 0.14 eV lower. Among the states within 0.1 eV of the edge, that vertical distance falls to about 0.06 eV.", "HSE06 puts the valence top at zone-boundary point k = (0, 0, 0.5), so the holes' masses may differ from these.", "The remaining notes are on the crystal's structure and ground state.", "Its volume ends 6% smaller than in the measured structure from which it began. The calculation leaves out thermal and zero-point expansion."], "on_the_method": {"known_error": "We have no test on crystals of molecules or on bands as narrow as its electrons' and holes', whose masses depend strongly on the functional, and whose real carriers often hop as small polarons."}}, "run_times": {"this_property": ["r²SCAN+rVV10 single point with band energies, 5 runs (74 atoms, 16 k-points): from 8 s (bands at 1 k-point) to 91 s (bands at 320 k-points) on 16 vCPUs (AMD EPYC), summing to 3.9 min.", "BoltzTraP2, band interpolation and Boltzmann transport (74 atoms, 4 bands, 310 irreducible k-points): 2 s on 4 vCPUs (AMD EPYC).", "Together these used 62 vCPU-minutes."]}}